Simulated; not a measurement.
{"formula": "Pt2InGe", "space_group": "Pmmn", "property": "optical response and colour of a metal", "method": {"name": "r²SCAN", "program": "dft", "known_error": "In our tests on 21 metals, its reflectance near 633 nm missed the measured one by 4 percentage points in the median, but by 19 to 28 in copper, TiN and AuAl₂, and in an earlier test by 38 in VN."}, "notes": ["The spectrum is that of independent particles, without local fields or spin–orbit coupling. The free electrons' damping isn't calculated, but taken as 0.1 eV. The transitions between bands are smeared by 0.1 eV, and their lifetimes, which would smooth peaks and dips, are left out.", "A reflectance is a flat surface's at normal incidence, and the colour is that of its mirror reflection in daylight. They and ε are means over polarisations. The film is free-standing and has that mean ε, and the sunlight is AM1.5G. The sphere is far smaller than the wavelength, and a value for a range is a mean over photon energy.", "The lowest plasmon is taken as the first energy at which ε₁ rises through zero with an ε₂ under 2, or under 5 if that zero is sharp. The strongest peak of energy loss can lie far higher. Over 8 eV ε₁ often grazes zero, so the plasmon can be many eV wide, and another zero could have counted. Its energy hasn't been tested against measurement."], "values": {"unscreened_plasma_energy_of_free_electrons_eV": 6.7, "least_unscreened_plasma_energy_over_polarisations_eV": 5.55, "polarisation_of_plasmon_and_onset": "along a", "lowest_plasmon_eV": 13.59, "interband_onset_eV": null, "reflectance_percent": {"450 nm": 53, "550 nm": 53, "633 nm": 56, "650 nm": 55}, "permittivity_at_633_nm": {"ε1": -8.1, "ε2": 12}, "interband_ε2": {"0.5 eV": 40, "0.75 eV": 36, "1 eV": 18, "1.25 eV": 16, "1.5 eV": 14, "2 eV": 11, "3 eV": 10, "5 eV": 8.6}, "plasmonic_quality_−ε1/ε2_at_633_nm": 0.68, "colour_CIELAB": {"L*": 78, "a*": 3, "b*": 2, "C*": 4}, "sunlight_absorbed_by_an_opaque_piece_percent": 35, "daylight_through_a_10_nm_film_percent": 37, "width_of_hyperbolic_range_eV": 0.29, "absorption_of_a_small_sphere_in_water_um2_per_um3": {"400 to 700 nm": 16, "700 to 1350 nm": 7.9}, "mean_interband_ε2_from_800_to_2500_nm": 25}, "structure": {"origin_choice": 2, "cell": {"a": 3.925, "b": 5.475, "c": 6.898}, "sites": [["Pt", "4e", 0.25, 0.0011, 0.2194], ["In", "2a", 0.25, 0.25, 0.5739], ["Ge", "2b", 0.25, 0.75, 0.9094]], "relaxed_in": "r²SCAN", "starting_structure": "a calculated one from the Alexandria database"}, "ground_state": {"method": "r²SCAN", "program": "dft", "energy_above_hull_meV_per_atom": 1, "magnetic_order": "none"}, "notes_on_the_results": {"notes": ["The free electrons' plasma energy is 6.70 eV (7.9 along a, 5.5 along b and 6.5 along c). The plasmon is given for light polarised along a, where the crystal conducts best. That polarisation's ε₁ first rises through zero at 5.58 eV, but with an ε₂ of 5.5 that is too damped to count as a plasmon. The lowest zero that is sharp, or has little loss, is the plasmon at 13.59 eV.", "For light polarised along a, the ε₂ of the transitions between bands is already over 1 at 0.3 eV, the lowest energy that is looked at, so no onset is given. A clear window, in which it stays under 1 just above the plasmon, is looked for only where the plasmon lies under 5 eV.", "At 633 nm, by axis, ε is −14 + 13i along a, 6.0 + 4.1i along b and −16 + 18i along c. Depending on the polarisation, it reflects 73% along a, 23% along b and 72% along c, a contrast of 50 points.", "Between 0.5 and 5 eV, a small sphere of it in water absorbs with its most prominent peak at 1.50 eV, where its cross-section for each volume is 16 μm² per μm³ and ε is −3.2 + 4.1i for the polarisation that absorbs most. By 5 eV that cross-section has risen further, to 63. The sphere's plasmon needs ε₁ near −3.5 and a small ε₂.", "From 1.85 eV to 2.14 eV the crystal is hyperbolic: ε₁ is negative for one polarisation and positive for another, and in both larger in size than ε₂. The loss matters least at 2.04 eV, where ε is −13 + 12i along a, 7.6 + 5.1i along b and −14 + 15i along c. Its lower end is set by the positive ε₁, and just beyond it ε is 3.6 + 3.8i along b. Its upper end is set by the negative ε₁, and just beyond it ε is −10 + 10i along a.", "The remaining notes are on the crystal's structure and ground state.", "The crystal's relaxation began in space group P2_1/m with 8 atoms in the primitive cell, and ended within 0.03 Å of the higher symmetry of space group Pmmn."]}, "run_times": {"this_property": ["r²SCAN single point with independent-particle optics (8 atoms, 384 k-points, 64 empty bands, k·p interpolation between the k-points): 22 min on 16 vCPUs (AMD EPYC)."]}}